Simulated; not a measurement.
{"formula": "NiUO4", "space_group": "Imma", "property": "dielectric response", "method": {"name": "r²SCAN+U (U = 2.4 eV on Ni and 1 eV on uranium) finite displacements for the vibrations and the Born charges, by forces and Berry phases, and HSE06 perturbation theory for the electronic permittivity, at 0 K, in its magnetic order and averaged over that order's domains", "program": "dft", "known_error": "In our tests of this method on magnetic insulators in which HSE06 gave a value, most of them with a U, the electronic permittivity was typically 5% from the measured one (12 crystals, whose mean errors reached 10%), and the static one typically 7% (15, many measured at room temperature, whose mean errors reached 21%)."}, "notes": ["Perturbation theory here doesn't take r²SCAN with spin, so the electronic permittivity is HSE06's, on the same structure.", "The indices and the reflectance, at normal incidence, hold well below the gap and above the vibrations, and the polarisability is by Clausius and Mossotti's relation. A single permittivity is a mean over directions, and the single index and the reflectance follow from the mean electronic permittivity. The principal indices are listed lowest first, and the birefringence is their spread.", "Tensors have x along a and y in the plane of a and b, and a Born tensor is that of the atom at its site's listed position, with a row for each direction of the field. An element's sites are numbered in the structure's order.", "The listed frequencies are harmonic, at Γ and transverse, with each degenerate set given once. Stability away from Γ wasn't calculated.", "The values leave out spin–orbit coupling.", "The remaining notes are on the crystal's structure and ground state.", "In our tests on oxides of divalent Mn or Ni, the gap in r²SCAN with a U was mostly too narrow, by up to 1.8 eV.", "With spin–orbit coupling a gap in r²SCAN+U is usually too narrow, so it needn't be nearer the real one than the gap without.", "r²SCAN+U can choose the wrong magnetic order, or give one to a crystal that really has none."], "values": {"static_permittivity": 14.9, "electronic_permittivity": 5.06, "ionic_permittivity": 9.86, "refractive_index": 2.25, "principal_refractive_indices": [2.053, 2.298, 2.383], "birefringence": 0.33, "reflectance_below_the_gap": 0.148, "electronic_polarisability_Å3_per_formula_unit": 9.98, "static_permittivity_tensor": [[16.2, 0, 0], [0, 19.4, 0], [0, 0, 9.13]], "electronic_permittivity_tensor": [[5.28, 0, 0], [0, 5.68, 0], [0, 0, 4.21]], "born_charges_e": [{"site": "Ni", "mean": 2.46, "tensor": [[2.57, 0, 0], [0, 2.23, 0.11], [0, 0.02, 2.58]]}, {"site": "U", "mean": 6.63, "tensor": [[7.29, 0, 0], [0, 8.41, 0], [0, 0, 4.19]]}, {"site": "O1", "mean": -2.36, "tensor": [[-0.83, 0, 0], [0, -3.9, 0.37], [0, 0.32, -2.35]]}, {"site": "O2", "mean": -2.19, "tensor": [[-4.1, 0, 0.15], [0, -1.42, 0], [0.29, 0, -1.03]]}], "infrared_active_frequencies_cm-1": [142, 170, 188, 194, 217, 248, 289, 289, 309, 412, 420, 513, 522, 557, 735], "permittivity_that_each_adds": [0.0, 0.07, 0.73, 1.11, 0.56, 0.19, 0.23, 0.39, 2.56, 1.76, 0.0, 0.08, 0.62, 1.56, 0.01], "other_optical_frequencies_cm-1": [61, 104, 138, 164, 176, 236, 248, 270, 283, 295, 351, 351, 375, 411, 528, 562, 607, 725], "highest_polar_longitudinal_frequency_cm-1": 781}, "structure": {"cell": {"a": 6.489, "b": 6.899, "c": 6.498}, "sites": [["Ni", "4a", 0, 0, 0], ["U", "4e", 0, 0.25, 0.4663], ["O", "8h", 0, 0.0245, 0.6951], ["O", "8i", 0.1975, 0.25, 0.0308]], "relaxed_in": "r²SCAN+U (U = 2.4 eV on Ni and 1 eV on uranium)", "starting_structure": "a calculated one from the Open Quantum Materials Database"}, "ground_state": {"method": "r²SCAN+U", "program": "dft", "energy_above_hull_meV_per_atom": 10, "magnetic_order": "antiferromagnetic"}, "notes_on_the_results": {"notes": ["Of the 9.86 that the ions add to the mean permittivity, 2.56 comes from the vibration at 309 cm⁻¹ (kinetic energy 83% O), 1.76 from that at 412 cm⁻¹ (96% O) and 1.56 from that at 557 cm⁻¹ (88% O and 12% U). The lowest vibration that adds 0.1 or more is at 188 cm⁻¹ (69% Ni, 21% O and 11% U), and adds 0.73. The polar vibrations' mean frequency, weighted by what each adds and taken over inverse squares, is 289 cm⁻¹.", "The lowest optical vibration's kinetic energy is 89% U and 11% O, and the highest one's 100% O.", "The structure's symmetry forbids piezoelectricity.", "For comparison, the crystal was relaxed again and calculated wholly in PBEsol, with a U of 6.2 eV on Ni. Its volume there is 1.5% smaller. Its gap on the k-mesh is then 1.70 eV. That gives a mean electronic permittivity of 6.31 and a static one of 17.6, with the lowest vibration at 68 cm⁻¹. That relaxation, and any run in PBEsol with phonons or Berry phases, count in this record's times, but not in its values."]}, "run_times": {"this_property": ["r²SCAN+U finite-difference Γ-point phonons with their ground state (24 atoms, 63 k-points, spin-polarised): 38 min on 16 vCPUs (AMD EPYC).", "r²SCAN+U single point with Berry-phase polarisation, 22 runs (24 atoms, 100 k-points, spin-polarised): 2.4 to 4.4 min each on 16 vCPUs (AMD EPYC), summing to 81 min.", "HSE06 single point (24 atoms, 18 k-points, spin-polarised): 3.4 min on 16 vCPUs (AMD EPYC).", "HSE06 DFPT permittivity and Born charges with their ground state (24 atoms, 18 k-points, spin-polarised): 15 min on 32 vCPUs (AMD EPYC).", "PBEsol+U single point (24 atoms, 32 k-points, spin-polarised): 57 s on 4 vCPUs (AMD EPYC).", "PBEsol+U single point (24 atoms, 128 k-points, spin-polarised): 76 s on 16 vCPUs (AMD EPYC).", "PBEsol+U relaxation (24 atoms, 32 k-points, spin-polarised, 9 steps): 2.0 min on 16 vCPUs (Intel Xeon).", "PBEsol+U single point with band energies, 3 runs (24 atoms, 128 k-points, spin-polarised): from 49 s (bands at 11 k-points) to 79 s (bands at 34 k-points) on 16 vCPUs (AMD EPYC), summing to 3.0 min.", "PBEsol+U DFPT Γ-point phonons, permittivity and Born charges with their ground state (24 atoms, 63 k-points, 128-point k-mesh for the field's response in a reduced basis, spin-polarised): 45 min on 16 vCPUs (AMD EPYC).", "Together these used 54 vCPU-hours."]}}